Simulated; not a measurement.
{"formula": "Rb2ZrCl2F4", "space_group": "C2/m", "property": "spin–orbit splittings at the band edges", "method": {"name": "r²SCAN with spin–orbit coupling", "program": "dft", "known_error": "In our tests on 11 semiconductors with no atom heavier than tellurium, r²SCAN's split-off energies were typically 5% under the measured ones (in Carrier and Wei, arXiv:cond-mat/0403409), while its gaps are usually too narrow, and its spin splittings have had only one test against measurement (Sakano et al., arXiv:1205.3005)."}, "notes": ["The bands, and so the gap, were made self-consistent with spin–orbit coupling, with no atom moved.", "The crystal has an inversion, which with time reversal keeps every level twofold, so no band's spins are split.", "Coordinates of k are in the reciprocal axes of the conventional cell.", "The remaining notes are on the crystal's structure and ground state.", "The gap of a halide in r²SCAN is typically 25 to 35% too narrow, by our tests."], "structure": {"cell": {"a": 12.402, "b": 6.302, "c": 5.207, "beta": 93.78}, "sites": [["Rb", "4i", 0.3623, 0, 0.3505], ["Zr", "2a", 0, 0, 0], ["Cl", "4i", 0.1858, 0, 0.8244], ["F", "8j", 0.0478, 0.2309, 0.2443]], "relaxed_in": "r²SCAN", "starting_structure": "a calculated one from the Alexandria database"}, "values": {"r²SCAN_gap_without_the_coupling_eV": 5.62, "r²SCAN_gap_with_the_coupling_eV": 5.6, "valence_top_at": "zone-boundary point k = (1, 0, 0)", "conduction_bottom_at": "Γ", "valence_spin_splitting_meV": 0, "valence_spin_splitting_coefficient_α_eV_Å": 0, "conduction_spin_splitting_meV": 0, "conduction_spin_splitting_coefficient_α_eV_Å": 0}, "ground_state": {"method": "r²SCAN", "program": "dft", "energy_above_hull_meV_per_atom": 40, "magnetic_order": "none"}, "notes_on_the_results": {"notes": ["Without the coupling, neither edge is a threefold level that lies clear of the other bands, so no split-off energy is given."]}, "run_times": {"this_property": ["r²SCAN+SOC single point with band energies (9 atoms, 48 k-points, with a search for the band edges over many further k-points): 11 s on 16 vCPUs (Intel Xeon)."]}}